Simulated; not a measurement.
{"subject": "A step of wet etching: the Si–C bond of Si(OH)₃–CH₂OH, attacked in water by H₃O⁺ (hydrolysis), with 3 further water molecules", "context": "The cluster is a free molecule that stands for one site of a low-k film, as made or after a plasma, with no lattice to hold it. The etchant is met in acid baths. Clusters and etchants are crossed systematically, so this needn't be a workable etch, and one step's rate isn't a film's etch rate.", "cluster_smiles": "O[Si:1](O)(O)[CH2:2]O", "etchant_smiles": "[OH3+:3]", "numbered_atoms": "1 is the centre, 2 leaves it, and 3 or an atom like it attacks. Protons on N, O, S and halogens are free to move, so the names are of the starting forms.", "total_charge": 1, "method": {"search": "A learned potential (OrbMol-v2), with a correction for the solvent that we fitted to DFT, searched at random for the complexes, intermediates and saddles, with protons passing directly or by way of the other molecules. It kept only paths on which the named etchant breaks the named bond, though a water may bind the centre too, and which leave the cluster's other bonds whole. So an attack by another of the molecules, on another bond or on a capping group may be faster. Most of that search ran on a quicker network that we taught to copy the potential, which then refined the lowest. All structures are closed shells, so no path by way of radicals, or of the solid's own electrons and holes, was searched.", "structures_and_vibrations": "B3LYP-D4 in PySCF, in a C-PCM continuum of water with SMD's radii (but at least 2 Å for metals), then converged the lowest candidates, followed each saddle downhill to both its ends by relaxations in short steps, and gave the vibrations, by differences of its forces. Its basis is def2-SVP on H to F, and def2-TZVP on heavier atoms without the main groups' f functions, with diffuse functions on N, chalcogens and halogens. Every structure, vibration and energy here is from DFT or beyond. ", "energies": "Final energies are single points by PySCF, in the def2-TZVPD basis with density fitting, in SMD's continuum of water at 25 °C, with SMD18's radii for Br and I and at least 2 Å for each metal. Elements past Kr have def2's scalar-relativistic core potentials, and there is no other relativity, no spin–orbit coupling and no counterpoise correction. The second continuum is C-PCM, with 1.2 times the van der Waals radii (1.32 Å for H, and at least 2.4 Å for metals) and no surface tensions. The values in a vacuum are on the same structures. There most ions with two or more negative charges don't bind their last electrons, which only the basis holds in. CCSD(T) is a composite estimate of its basis limit in a vacuum, with ωB97M-V's solvation energy added: Hartree–Fock in quadruple zeta, MP2's correlation extrapolated from triple and quadruple zeta (both by PySCF), and Psi4's DLPNO-CCSD(T) less its local MP2 in triple zeta, with its normal cut-offs, but for a tight one on pairs and looser ones on triples. The bases are jun-cc-pV(n+d)Z for H, B to F and Al to Cl, cc-pwCVnZ for the d block, and aug-cc-pwCVnZ less its highest diffuse shell for the heavier p block, with core potentials from Cu on. The d block's outer cores and the heavier p block's d shells are correlated, and other cores are frozen. On 14 small reactions of ours, the local approximation was 0.014 eV (0.6% of their mean size) from canonical CCSD(T) on average, and at most 0.04 eV (3%), and bound every complex a little too weakly.", "charges_and_bond_orders": "Charges, Wiberg's bond orders (both in intrinsic atomic orbitals) and frontier levels are ωB97M-V's in SMD. Atoms are numbered by their lines in that point's own structure, and angles are in degrees.", "free_energies": "A free energy adds to each method's energy the zero-point and thermal terms of a rigid rotor and harmonic oscillator, with Grimme's free-rotor entropy for soft modes, at 1 mol/L. Each state is the lowest arrangement that was found for it, with no symmetry number or entropy of conformers, so values are for one bond. Changes of conformer and of hydrogen bonds, the moves of protons away from an intermediate's centre or within the reactants' and products' complexes, and a metal's uptake of water are all taken to be fast.", "barriers_and_rates": "The barrier is the largest rise in free energy along the path, from the separate reactants, their complex, or any intermediate that is reached before that rise's top. B3LYP-D4, with estimated thermal terms, judges which minima off the path are so reached. But where such a minimum seemed deep enough to raise the barrier, and its way in lay within about 30 kJ/mol of that top, ωB97M-V at 25 °C settles it for all methods. Every method's barrier is along the path that is lowest by ωB97M-V, which needn't be its own lowest. Rates are Eyring's, with no tunnelling or recrossing. The continuum is that of pure water at 25 °C at every temperature, which is a rough stand-in for a hot or concentrated bath, and its own entropy is counted in the energy. Bringing molecules together costs a gas's entropy here, so a barrier from the separate reactants probably grows too fast with temperature, by roughly 15 kJ/mol in 100 K, and these rates give no reliable activation energy."}, "known_errors": "These calculations missed their check against measurements, in every method. On 31 measured rates of molecules in water, ωB97M-V's barriers are 13 kJ/mol (17%) off on average, which is over a hundredfold in rate. It orders 49 of 53 clearly different pairs of molecules' rates rightly, but its differences are about as far off as the measured ones are large. Against 19 etch rates of Si, Ge and their compounds, each taken as one site's barrier, it's 27 kJ/mol (30%) off, and orders only 16 of 21 clear pairs rightly, so it doesn't predict selectivities. Its 22 activation energies are 30 kJ/mol (51%) too low on average. No molecule tested an oxidation, fluoride's attack on Si, or any bond of Si or Ge but Si–O, and nothing tested HfO₂, ZrO₂, a low-k film or any III–V compound but AlN. H₃O⁺ has to stay beside the bond, and one of its own few waters attacks, so its barrier is probably higher than in a bath. Water's own path also runs in such a bath, so a barrier above water's doesn't mean that this etchant slows the step. In our own tests, three new searches in place of the one, with an earlier and less thorough way of following them up, moved 102 barriers by 4 kJ/mol (6%) on average, 13 of them by over 10, and by at most 26. Converging and vibrating the structures again in a triple-zeta basis on every atom moved 21 smaller cases' barriers by 1.2 kJ/mol (1.4%) on average, and by at most 4. The forces leave out the grid's response. Adding it, on a finer grid, moved 34 structures' free energies by 0.3 kJ/mol on average (0.4% of a typical barrier), and by at most 3.", "separate_reactants": {"about": "The zero of every level is the cluster alone at 1 mol/L, and the etchant together with its waters at 1 mol/L, each in the continuum.", "cluster": {"centre": "Si3", "centre's_charge": 1.87, "centre's_neighbours": [{"atoms": "Si3–C2", "group": "CH₂(O), which leaves", "length_ang": 1.866, "bond_order": 0.75, "charge": -0.49}, {"atoms": "Si3–O4", "group": "OH", "length_ang": 1.641, "bond_order": 0.76, "charge": -0.91, "hydrogen_bonds_accepted": 0, "angle_from_the_leaving_atom": 107}, {"atoms": "Si3–O5", "group": "OH", "length_ang": 1.642, "bond_order": 0.74, "charge": -0.92, "hydrogen_bonds_accepted": 0, "angle_from_the_leaving_atom": 112}, {"atoms": "Si3–O6", "group": "OH", "length_ang": 1.647, "bond_order": 0.75, "charge": -0.92, "hydrogen_bonds_accepted": 0, "angle_from_the_leaving_atom": 112}], "highest_filled_eV": -10.588, "lowest_empty_eV": 0.707}, "etchant_with_its_waters": {"molecules": "H₃O⁺ + 3 H₂O", "highest_filled_eV": -12.24, "imaginary_modes_counted_as_real_per_cm": ["30i"]}}, "mechanism": "dissociative: the bond breaks before the new group binds", "lowest_path_found": [{"point": "the reactants' complex", "molecules": "SiCH₆O₄ + H₃O⁺ + 3 H₂O", "free_energy_at_25_C_kJ_per_mol": {"ωB97M-V": 27.6, "PBE0-D3(BJ)": 19.0, "r²SCAN-D4": 18.5, "LC-ωPBE-D3(BJ)": 29.8, "CCSD(T)": 29.4, "ωB97M-V in C-PCM": 24.1}, "energy_without_thermal_terms_by_ωB97M-V_kJ_per_mol": -46.3, "centre": "Si2", "centre's_charge": 1.84, "centre's_neighbours": [{"atoms": "Si2–C5", "group": "CH₂(O), which leaves", "length_ang": 1.879, "bond_order": 0.76, "charge": -0.49}, {"atoms": "Si2–O1", "group": "OH", "length_ang": 1.642, "bond_order": 0.75, "charge": -0.91, "hydrogen_bonds_accepted": 0, "angle_from_the_leaving_atom": 111}, {"atoms": "Si2–O3", "group": "OH", "length_ang": 1.656, "bond_order": 0.72, "charge": -0.88, "hydrogen_bonds_accepted": 1, "angle_from_the_leaving_atom": 107}, {"atoms": "Si2–O4", "group": "OH", "length_ang": 1.632, "bond_order": 0.78, "charge": -0.93, "hydrogen_bonds_accepted": 0, "angle_from_the_leaving_atom": 112}]}, {"point": "saddle 1", "what": "Between the two ends of its descents, Si2–C5 breaks and H16 moves from O10 to C5.", "unstable_mode_per_cm": "780i", "that_mode_mostly_changes": ["O10–H16", "C5–H16"], "free_energy_at_25_C_kJ_per_mol": {"ωB97M-V": 186.8, "PBE0-D3(BJ)": 177.0, "r²SCAN-D4": 167.1, "LC-ωPBE-D3(BJ)": 190.4, "CCSD(T)": 196.3, "ωB97M-V in C-PCM": 183.4}, "energy_without_thermal_terms_by_ωB97M-V_kJ_per_mol": 125.5, "centre": "Si2", "centre's_charge": 1.92, "centre's_neighbours": [{"atoms": "Si2–C5", "group": "CH₃(O), which leaves", "length_ang": 2.074, "bond_order": 0.39, "charge": -0.43}, {"atoms": "Si2–O1", "group": "OH", "length_ang": 1.601, "bond_order": 0.84, "charge": -0.92, "hydrogen_bonds_accepted": 0, "angle_from_the_leaving_atom": 108}, {"atoms": "Si2–O3", "group": "OH", "length_ang": 1.603, "bond_order": 0.83, "charge": -0.91, "hydrogen_bonds_accepted": 0, "angle_from_the_leaving_atom": 109}, {"atoms": "Si2–O4", "group": "OH", "length_ang": 1.619, "bond_order": 0.8, "charge": -0.89, "hydrogen_bonds_accepted": 0, "angle_from_the_leaving_atom": 102}], "other_changing_bonds": [{"atoms": "C5–H16", "length_ang": 1.267, "bond_order": 0.54}, {"atoms": "O10–H16", "length_ang": 1.461, "bond_order": 0.22}]}, {"point": "intermediate 1", "what": "an intermediate with the bond broken and nothing in its place", "molecules": "SiH₃O₃⁺ + CH₄O + 4 H₂O", "free_energy_at_25_C_kJ_per_mol": {"ωB97M-V": 120.2, "PBE0-D3(BJ)": 108.8, "r²SCAN-D4": 99.0, "LC-ωPBE-D3(BJ)": 126.3, "CCSD(T)": 123.1, "ωB97M-V in C-PCM": 108.5}, "energy_without_thermal_terms_by_ωB97M-V_kJ_per_mol": 64.7, "centre": "Si2", "centre's_charge": 2.0, "centre's_neighbours": [{"atoms": "Si2–C5", "group": "CH₃(O), which leaves", "length_ang": 4.687, "bond_order": 0, "charge": -0.21}, {"atoms": "Si2–O1", "group": "OH", "length_ang": 1.565, "bond_order": 0.99, "charge": -0.91, "hydrogen_bonds_accepted": 0, "angle_from_the_leaving_atom": 155}, {"atoms": "Si2–O3", "group": "OH", "length_ang": 1.568, "bond_order": 0.97, "charge": -0.91, "hydrogen_bonds_accepted": 1, "angle_from_the_leaving_atom": 39}, {"atoms": "Si2–O4", "group": "OH", "length_ang": 1.568, "bond_order": 0.99, "charge": -0.91, "hydrogen_bonds_accepted": 0, "angle_from_the_leaving_atom": 83}]}, {"point": "held point 1", "what": "No lower saddle was found for this part, in which Si2–O10 forms and H25 moves from O10 to O7. In its place this is the structure relaxed with Si2–O10 held apart, from which DFT falls to the bonded side when it's let go.", "force_left_on_that_bond_eV_per_ang": 0.08, "free_energy_at_25_C_kJ_per_mol": {"ωB97M-V": 130.1, "PBE0-D3(BJ)": 126.3, "r²SCAN-D4": 116.6, "LC-ωPBE-D3(BJ)": 139.0, "CCSD(T)": 131.3, "ωB97M-V in C-PCM": 125.3}, "energy_without_thermal_terms_by_ωB97M-V_kJ_per_mol": 76.1, "centre": "Si2", "centre's_charge": 2.01, "centre's_neighbours": [{"atoms": "Si2–C5", "group": "CH₃(O), which leaves", "length_ang": 4.488, "bond_order": 0, "charge": -0.21}, {"atoms": "Si2–O1", "group": "OH", "length_ang": 1.565, "bond_order": 0.98, "charge": -0.88, "hydrogen_bonds_accepted": 0, "angle_from_the_leaving_atom": 147}, {"atoms": "Si2–O3", "group": "OH", "length_ang": 1.57, "bond_order": 0.97, "charge": -0.9, "hydrogen_bonds_accepted": 1, "angle_from_the_leaving_atom": 87}, {"atoms": "Si2–O4", "group": "OH", "length_ang": 1.571, "bond_order": 0.97, "charge": -0.88, "hydrogen_bonds_accepted": 0, "angle_from_the_leaving_atom": 39}, {"atoms": "Si2–O10", "group": "OH₂", "length_ang": 3.767, "bond_order": 0, "charge": -0.84, "hydrogen_bonds_accepted": 0, "angle_from_the_leaving_atom": 93}]}, {"point": "the products' complex", "molecules": "SiH₄O₄ + CH₄O + H₃O⁺ + 2 H₂O", "free_energy_at_25_C_kJ_per_mol": {"ωB97M-V": -82.2, "PBE0-D3(BJ)": -85.0, "r²SCAN-D4": -93.5, "LC-ωPBE-D3(BJ)": -78.2, "CCSD(T)": -83.1, "ωB97M-V in C-PCM": -87.9}, "energy_without_thermal_terms_by_ωB97M-V_kJ_per_mol": -154.6, "centre": "Si2", "centre's_charge": 1.97, "centre's_neighbours": [{"atoms": "Si2–C5", "group": "CH₃(O), which leaves", "length_ang": 4.356, "bond_order": 0, "charge": -0.21}, {"atoms": "Si2–O1", "group": "OH", "length_ang": 1.644, "bond_order": 0.71, "charge": -0.89, "hydrogen_bonds_accepted": 1}, {"atoms": "Si2–O3", "group": "OH", "length_ang": 1.617, "bond_order": 0.79, "charge": -0.93, "hydrogen_bonds_accepted": 0}, {"atoms": "Si2–O4", "group": "OH", "length_ang": 1.632, "bond_order": 0.76, "charge": -0.91, "hydrogen_bonds_accepted": 0}, {"atoms": "Si2–O7", "group": "OH", "length_ang": 1.643, "bond_order": 0.72, "charge": -0.89, "hydrogen_bonds_accepted": 1}]}], "barrier": {"at_25_C_kJ_per_mol": {"ωB97M-V": 186.8, "PBE0-D3(BJ)": 177.0, "r²SCAN-D4": 167.1, "LC-ωPBE-D3(BJ)": 190.4, "CCSD(T)": 196.3, "ωB97M-V in C-PCM": 183.4}, "range_over_the_methods_kJ_per_mol": 29.2, "that_range_as_percent_of_ωB97M-V's_barrier": 16, "by_ωB97M-V_it_runs": "from the separate reactants to saddle 1", "its_parts_by_ωB97M-V_kJ_per_mol": {"energy_in_a_vacuum": 84.0, "the_continuum": 41.5, "zero_point_energy": 3.2, "thermal_enthalpy": -5.0, "minus_T_times_entropy": 63.1}, "the_same_rise_by_the_structures'_B3LYP-D4_kJ_per_mol": 184.4}, "rates": [{"celsius": 25, "barrier_by_ωB97M-V_kJ_per_mol": 186.8, "log10_of_the_rate_per_second_with_1_mol_per_L_of_etchant": {"ωB97M-V": -19.9, "PBE0-D3(BJ)": -18.2, "r²SCAN-D4": -16.5, "LC-ωPBE-D3(BJ)": -20.6, "CCSD(T)": -21.6, "ωB97M-V in C-PCM": -19.3}, "log10_of_the_dilute_rate_constant_from_the_separate_reactants_by_ωB97M-V_L_per_mol_s": -19.9}, {"celsius": 80, "barrier_by_ωB97M-V_kJ_per_mol": 197.9, "log10_of_the_rate_per_second_with_1_mol_per_L_of_etchant": {"ωB97M-V": -16.4, "PBE0-D3(BJ)": -15.0, "r²SCAN-D4": -13.5, "LC-ωPBE-D3(BJ)": -16.9, "CCSD(T)": -17.8, "ωB97M-V in C-PCM": -15.9}}, {"celsius": 160, "barrier_by_ωB97M-V_kJ_per_mol": 213.9, "log10_of_the_rate_per_second_with_1_mol_per_L_of_etchant": {"ωB97M-V": -12.8, "PBE0-D3(BJ)": -11.7, "r²SCAN-D4": -10.5, "LC-ωPBE-D3(BJ)": -13.3, "CCSD(T)": -14.0, "ωB97M-V in C-PCM": -12.4}}], "another_path": {"mechanism": "associative: the centre takes a new group, and the bond breaks afterwards", "points": ["the reactants' complex", {"point": "saddle 2", "what": "Between the two ends of its descents, Si2–O10 forms.", "unstable_mode_per_cm": "116i", "that_mode_mostly_changes": ["Si2–O10"], "free_energy_at_25_C_kJ_per_mol": {"ωB97M-V": 72.2, "PBE0-D3(BJ)": 72.0, "r²SCAN-D4": 66.4, "LC-ωPBE-D3(BJ)": 77.2, "CCSD(T)": 78.3, "ωB97M-V in C-PCM": 73.6}, "energy_without_thermal_terms_by_ωB97M-V_kJ_per_mol": -7.0, "centre": "Si2", "centre's_charge": 1.78, "centre's_neighbours": [{"atoms": "Si2–C5", "group": "CH₂(O), which leaves", "length_ang": 1.887, "bond_order": 0.76, "charge": -0.47}, {"atoms": "Si2–O1", "group": "OH", "length_ang": 1.656, "bond_order": 0.75, "charge": -0.91, "hydrogen_bonds_accepted": 0, "angle_from_the_leaving_atom": 121}, {"atoms": "Si2–O3", "group": "OH", "length_ang": 1.675, "bond_order": 0.69, "charge": -0.87, "hydrogen_bonds_accepted": 1, "angle_from_the_leaving_atom": 115}, {"atoms": "Si2–O4", "group": "OH", "length_ang": 1.689, "bond_order": 0.68, "charge": -0.92, "hydrogen_bonds_accepted": 0, "angle_from_the_leaving_atom": 95}, {"atoms": "Si2–O10", "group": "OH₂", "length_ang": 2.284, "bond_order": 0.2, "charge": -0.74, "hydrogen_bonds_accepted": 0, "angle_from_the_leaving_atom": 80}]}, {"point": "intermediate 2", "what": "an adduct", "molecules": "SiCH₈O₅ + H₃O⁺ + 2 H₂O", "free_energy_at_25_C_kJ_per_mol": {"ωB97M-V": 70.7, "PBE0-D3(BJ)": 69.2, "r²SCAN-D4": 65.1, "LC-ωPBE-D3(BJ)": 75.0, "CCSD(T)": 74.8, "ωB97M-V in C-PCM": 72.1}, "energy_without_thermal_terms_by_ωB97M-V_kJ_per_mol": -10.5, "centre": "Si2", "centre's_charge": 1.8, "centre's_neighbours": [{"atoms": "Si2–C5", "group": "CH₂(O), which leaves", "length_ang": 1.896, "bond_order": 0.75, "charge": -0.48}, {"atoms": "Si2–O1", "group": "OH₂", "length_ang": 2.132, "bond_order": 0.27, "charge": -0.72, "hydrogen_bonds_accepted": 0, "angle_from_the_leaving_atom": 85}, {"atoms": "Si2–O3", "group": "OH", "length_ang": 1.704, "bond_order": 0.65, "charge": -0.94, "hydrogen_bonds_accepted": 0, "angle_from_the_leaving_atom": 97}, {"atoms": "Si2–O4", "group": "OH", "length_ang": 1.689, "bond_order": 0.66, "charge": -0.85, "hydrogen_bonds_accepted": 1, "angle_from_the_leaving_atom": 117}, {"atoms": "Si2–O8", "group": "OH", "length_ang": 1.661, "bond_order": 0.74, "charge": -0.91, "hydrogen_bonds_accepted": 0, "angle_from_the_leaving_atom": 122}]}, {"point": "saddle 3", "what": "Between the two ends of its descents, Si2–C5 breaks, H13 moves from O4 to C5, H17 moves from O9 to O7, H19 moves from O7 to O4 and H23 moves from O8 to O9.", "unstable_mode_per_cm": "334i", "that_mode_mostly_changes": ["C5–H13", "Si2–C5"], "free_energy_at_25_C_kJ_per_mol": {"ωB97M-V": 197.1, "PBE0-D3(BJ)": 196.1, "r²SCAN-D4": 186.8, "LC-ωPBE-D3(BJ)": 209.0, "CCSD(T)": 203.5, "ωB97M-V in C-PCM": 194.0}, "energy_without_thermal_terms_by_ωB97M-V_kJ_per_mol": 133.0, "centre": "Si2", "centre's_charge": 1.92, "centre's_neighbours": [{"atoms": "Si2–C5", "group": "CH₂(O), which leaves", "length_ang": 2.783, "bond_order": 0.17, "charge": -0.6}, {"atoms": "Si2–O1", "group": "OH", "length_ang": 1.661, "bond_order": 0.69, "charge": -0.88, "hydrogen_bonds_accepted": 1, "angle_from_the_leaving_atom": 77}, {"atoms": "Si2–O3", "group": "OH", "length_ang": 1.639, "bond_order": 0.75, "charge": -0.91, "hydrogen_bonds_accepted": 0, "angle_from_the_leaving_atom": 84}, {"atoms": "Si2–O4", "group": "OH", "length_ang": 1.647, "bond_order": 0.72, "charge": -0.91, "hydrogen_bonds_accepted": 1, "angle_from_the_leaving_atom": 73}, {"atoms": "Si2–O8", "group": "OH", "length_ang": 1.675, "bond_order": 0.67, "charge": -0.86, "hydrogen_bonds_accepted": 1, "angle_from_the_leaving_atom": 172}], "other_changing_bonds": [{"atoms": "C5–H13", "length_ang": 1.91, "bond_order": 0.13}, {"atoms": "O7–H17", "length_ang": 1.387, "bond_order": 0.28}, {"atoms": "O8–H23", "length_ang": 1.553, "bond_order": 0.17}, {"atoms": "O9–H17", "length_ang": 1.085, "bond_order": 0.56}, {"atoms": "O9–H23", "length_ang": 1.024, "bond_order": 0.66}]}, "the products' complex"], "barrier_at_25_C_kJ_per_mol": {"ωB97M-V": 197.1, "PBE0-D3(BJ)": 196.1, "r²SCAN-D4": 186.8, "LC-ωPBE-D3(BJ)": 209.0, "CCSD(T)": 203.5, "ωB97M-V in C-PCM": 194.0}}, "net_reaction": {"about": "That bond's reaction with the neutral reagent, between separate molecules in the continuum with no explicit water, each at 1 mol/L but for water, which is pure. Against eight measured equilibria, ωB97M-V's net reactions are 28 kJ/mol (109%) too favourable for the four in which HF replaces a borate's OH, and 6 (47%) off on average for the rest.", "smiles": "O + OC[Si](O)(O)O >> CO + O[Si](O)(O)O", "free_energy_at_25_C_kJ_per_mol": {"ωB97M-V": -118.3, "PBE0-D3(BJ)": -114.0, "r²SCAN-D4": -122.8, "LC-ωPBE-D3(BJ)": -114.7, "CCSD(T)": -119.9, "ωB97M-V in C-PCM": -124.0}, "energy_without_thermal_terms_by_ωB97M-V_kJ_per_mol": -108.9}, "other_saddles_or_held_points": {"about": "These are the structures' own B3LYP-D4 energies, with no thermal terms, above the reactants' complex. None is on the paths above.", "list": [{"between": ["the reactants' complex", "the products' complex"], "is_a_saddle": true, "energy_kJ_per_mol": 206.4, "changing_bonds_ang": ["Si–C 2.15", "Si–O 1.92", "C–H 1.38", "O–H 1.28"]}]}, "starts_in_the_search": 7111, "series": ["Si(OH)₃ bound to an organic group, in which what changes is the group that leaves", "Si(OH)₃–CH₂OH with each etchant"], "structures_ang": {"the separate cluster": ["O -1.852 -0.685 -0.573", "C -0.728 0.120 -0.962", "Si 0.519 0.175 0.426", "O -0.168 1.027 1.649", "O 1.890 0.963 -0.014", "O 0.987 -1.332 0.895", "H -2.470 -0.739 -1.317", "H -1.045 1.150 -1.213", "H -0.238 -0.293 -1.863", "H 0.285 1.082 2.504", "H 2.515 0.527 -0.614", "H 0.305 -1.996 1.083"], "the reactants' complex": ["O -0.275 -3.649 -0.127", "Si 0.023 -2.035 -0.097", "O -0.656 -1.291 -1.411", "O 1.652 -1.936 -0.110", "C -0.732 -1.240 1.430", "O -0.296 0.105 1.726", "O -0.994 2.022 0.220", "O 2.299 0.478 0.942", "O -2.333 0.851 -1.595", "O 1.419 2.561 -0.696", "H -1.164 -3.958 -0.358", "H -0.314 -1.498 -2.296", "H 2.047 -1.083 0.200", "H -0.524 -1.889 2.300", "H -1.828 -1.201 1.324", "H 1.549 2.408 -1.646", "H 0.685 0.182 1.664", "H -1.580 1.613 -0.530", "H -0.763 1.236 0.855", "H 3.099 0.665 1.455", "H 2.141 1.261 0.366", "H -1.837 -0.003 -1.570", "H -3.239 0.639 -1.318", "H 1.737 3.466 -0.537", "H -0.114 2.295 -0.190"], "saddle 1": ["O 0.886 -0.301 1.501", "Si 0.743 -1.592 0.564", "O -0.619 -2.427 0.692", "O 2.035 -2.547 0.760", "C 0.952 -0.965 -1.402", "O 2.138 -0.210 -1.467", "O -0.664 3.054 -0.043", "O -2.908 -1.070 0.858", "O 1.750 1.867 0.292", "O -1.245 0.452 -0.741", "H 1.256 0.565 1.159", "H -1.507 -1.982 0.782", "H 2.068 -3.427 0.353", "H 1.177 -2.043 -1.533", "H 0.312 -0.843 -2.305", "H -0.051 -0.374 -0.902", "H 2.025 0.643 -0.988", "H -0.821 3.697 -0.753", "H -1.081 3.436 0.746", "H -3.178 -0.792 1.749", "H -3.701 -1.460 0.454", "H 2.473 2.422 0.623", "H 0.961 2.451 0.178", "H -1.934 0.072 -0.150", "H -1.066 1.373 -0.431"], "intermediate 1": ["O 1.320 -0.425 -2.455", "Si 0.649 -1.083 -1.204", "O -0.367 -0.350 -0.263", "O 1.039 -2.572 -0.902", "C -0.959 -1.190 3.197", "O -1.371 -1.795 1.969", "O -1.243 1.933 -0.375", "O 0.110 -3.824 1.050", "O 0.794 3.535 -1.143", "O 1.041 1.889 -3.314", "H 1.173 0.566 -2.804", "H -0.739 0.674 -0.324", "H 0.666 -3.116 -0.074", "H -1.224 -1.876 4.013", "H -1.476 -0.229 3.355", "H 0.131 -1.020 3.213", "H -1.127 -1.204 1.228", "H -0.517 2.577 -0.585", "H -1.593 2.191 0.493", "H 0.808 -4.054 1.684", "H -0.461 -3.143 1.507", "H 1.573 3.541 -0.562", "H 0.593 4.470 -1.314", "H 0.220 1.974 -3.826", "H 0.959 2.532 -2.566"], "held point 1": ["O 0.512 2.008 1.319", "Si 0.456 1.031 0.098", "O -0.914 0.516 -0.470", "O 1.835 0.615 -0.530", "C 2.408 -2.336 -2.136", "O 1.857 -1.046 -2.467", "O -2.726 0.265 1.884", "O -0.923 -0.998 -2.449", "O -1.526 2.751 2.650", "O -0.582 -1.219 2.936", "H -1.335 2.873 3.595", "H -0.965 -0.122 -1.321", "H -2.427 0.267 0.958", "H 2.249 -3.038 -2.968", "H 3.482 -2.249 -1.914", "H 2.296 -0.690 -3.258", "H 0.037 -1.091 -2.657", "H 1.889 -0.037 -1.327", "H -2.480 1.155 2.207", "H 1.873 -2.690 -1.246", "H -1.325 -0.584 -3.229", "H -0.306 2.335 1.855", "H -1.907 3.593 2.350", "H -0.114 -0.593 3.509", "H -1.362 -0.714 2.608"], "the products' complex": ["O 0.025 -2.060 1.380", "Si -1.347 -1.340 0.832", "O -1.265 -1.300 -0.783", "O -2.695 -2.132 1.300", "C -0.816 1.955 -1.967", "O -0.030 0.751 -2.039", "O -1.393 0.141 1.542", "O 2.013 0.710 -0.418", "O 2.394 -1.771 0.015", "O 0.973 1.558 1.753", "H 3.156 -1.956 0.586", "H -0.780 -0.579 -1.258", "H -2.929 -2.973 0.879", "H -1.035 2.127 -0.906", "H -0.251 2.808 -2.372", "H 0.195 0.554 -2.963", "H -2.181 0.696 1.433", "H 0.130 -2.218 2.331", "H 0.811 2.514 1.756", "H 1.262 0.739 -1.098", "H -1.757 1.828 -2.522", "H 1.596 -1.989 0.554", "H 2.220 -0.288 -0.246", "H 0.082 1.135 1.752", "H 1.622 1.091 0.459"], "saddle 2": ["O -2.765 -1.279 -0.771", "Si -1.536 -0.212 -0.464", "O -0.412 -0.071 -1.698", "O -2.325 1.281 -0.513", "C -0.851 0.007 1.280", "O -0.729 1.409 1.647", "O 2.195 -2.135 0.077", "O 2.106 0.513 -0.817", "O 1.550 2.193 0.999", "O -0.508 -2.230 -0.171", "H -3.634 -0.868 -0.891", "H -0.592 0.655 -2.317", "H -2.799 1.567 -1.307", "H -1.506 -0.498 2.009", "H 0.151 -0.428 1.387", "H 0.484 -2.230 -0.099", "H -1.403 1.912 1.151", "H 2.459 -2.197 1.008", "H 2.349 -1.197 -0.173", "H 2.685 0.831 -1.528", "H 1.839 1.527 0.251", "H 0.578 1.907 1.309", "H 2.158 2.085 1.753", "H -0.724 -2.847 -0.886", "H 1.230 0.305 -1.236"], "intermediate 2": ["O -0.767 0.253 -1.247", "Si 1.228 -0.481 -1.092", "O 2.832 -1.058 -1.089", "O 1.418 0.837 -0.054", "C 0.429 -2.038 -0.364", "O -0.928 -1.916 0.110", "O -0.266 1.673 1.681", "O 1.194 -0.147 -2.720", "O -1.713 2.703 -0.246", "O -1.380 -0.486 2.373", "H -1.326 -0.368 -0.737", "H 3.168 -1.419 -0.256", "H 2.339 0.995 0.210", "H 0.478 -2.815 -1.146", "H 1.076 -2.379 0.463", "H -1.342 -2.791 0.155", "H -0.740 0.806 2.018", "H -0.913 2.156 1.082", "H 0.456 1.348 1.032", "H -1.018 1.161 -0.964", "H 2.028 -0.365 -3.162", "H -1.420 3.564 -0.586", "H -2.682 2.756 -0.199", "H -0.955 -0.904 3.138", "H -1.198 -1.082 1.600"], "saddle 3": ["O -0.939 -0.596 -1.360", "Si 0.075 0.520 -0.665", "O 1.620 0.328 -1.178", "O -0.198 0.865 0.922", "C 0.593 -1.798 0.786", "O -0.580 -2.592 0.239", "O -0.465 3.234 2.130", "O -0.359 1.981 -1.360", "O -0.719 4.204 -0.119", "O 0.050 -4.954 -0.584", "H -0.942 -2.044 -0.511", "H 2.060 -0.467 -0.840", "H 0.057 -0.038 1.299", "H 1.482 -2.247 0.308", "H 0.625 -2.097 1.848", "H -0.335 -3.523 -0.098", "H -0.586 3.878 0.907", "H 0.350 3.501 2.586", "H -0.314 2.300 1.817", "H -1.783 -0.287 -1.728", "H -0.261 2.079 -2.320", "H -0.014 4.839 -0.340", "H -0.566 3.361 -0.679", "H 0.793 -4.933 -1.209", "H 0.358 -5.511 0.150"]}, "run_times": ["search by a learned potential (OrbMol-v2) plus a model of solvation (25 atoms): 962 s on 32 vCPUs (AMD EPYC).", "convergence of saddles, with the descents to their ends, by B3LYP-D4 in C-PCM water, in PySCF, 5 runs (25 atoms): 211 to 816 s each on 8 vCPUs (AMD EPYC, Intel Xeon).", "relaxation of the lowest candidates by B3LYP-D4 in C-PCM water, in PySCF, 4 runs (25 atoms): 170 to 479 s each on 8 vCPUs (AMD EPYC, Intel Xeon).", "vibrations by B3LYP-D4 in C-PCM water, in PySCF, 8 runs (25 atoms): 400 to 612 s each on 16 vCPUs (AMD EPYC).", "def2-TZVPD single points in PySCF, in four functionals in SMD water, and in ωB97M-V also in C-PCM and a vacuum, 15 runs (3 to 25 atoms): 18 to 813 s each on 4 vCPUs (AMD EPYC, Intel Xeon).", "search by a learned potential (OrbMol-v2) plus a model of solvation, 2 runs (12 to 13 atoms): 67 to 310 s each on 16 vCPUs (AMD EPYC, Intel Xeon).", "relaxation of the lowest candidates by B3LYP-D4 in C-PCM water, in PySCF, 5 runs (3 to 13 atoms): 15 to 149 s each on 4 vCPUs (AMD EPYC).", "vibrations by B3LYP-D4 in C-PCM water, in PySCF, 5 runs (3 to 13 atoms): 7 to 205 s each on 4 vCPUs (AMD EPYC, Intel Xeon).", "search by a learned potential (OrbMol-v2) plus a model of solvation, 3 runs (3 to 9 atoms): 10 to 208 s each on 4 vCPUs (AMD EPYC)."]}